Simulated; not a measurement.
{"formula": "C8H12CdN10O2", "space_group": "Cc", "property": "spin–orbit splittings at the band edges", "method": {"name": "r²SCAN with spin–orbit coupling", "program": "dft", "known_error": "In our tests on 11 semiconductors with no atom heavier than tellurium, r²SCAN's split-off energies were typically 5% under the measured ones (in Carrier and Wei, arXiv:cond-mat/0403409), while its gaps are usually too narrow, and its spin splittings have had only one test against measurement (Sakano et al., arXiv:1205.3005)."}, "notes": ["The bands, and so the gap, were made self-consistent with spin–orbit coupling, with no atom moved.", "Coordinates of k are in the reciprocal axes of the conventional cell.", "The remaining notes are on the crystal's structure and ground state.", "The gap in r²SCAN+rVV10 is typically 20 to 30% too narrow, by our tests."], "caution": "The crystal's structure or ground state is in some doubt; see the notes after the results.", "structure": {"cell": {"a": 9.07, "b": 18.786, "c": 8.428, "beta": 112.75}, "sites": [["Cd", "4a", -0.0017, 0.1322, -0.0008], ["C", "4a", 0.004, 0.016, 0.698], ["C", "4a", 0.0082, 0.4379, 0.8308], ["C", "4a", 0.1598, 0.4375, 0.7918], ["C", "4a", 0.2819, 0.4856, 0.9174], ["C", "4a", 0.2849, 0.2345, 0.2862], ["C", "4a", 0.3125, 0.1751, 0.7201], ["C", "4a", 0.3298, 0.226, 0.5908], ["C", "4a", 0.4639, 0.1717, 0.8841], ["O", "4a", 0.2794, 0.4494, 0.3948], ["O", "4a", 0.3755, 0.2878, 0.6294], ["N", "4a", 0.0501, 0.0518, 0.2111], ["N", "4a", 0.0896, 0.0517, 0.8418], ["N", "4a", 0.1693, 0.057, 0.3674], ["N", "4a", 0.1927, 0.0037, 0.9452], ["N", "4a", 0.2082, 0.2095, 0.1264], ["N", "4a", 0.2292, 0.2587, 0.0212], ["N", "4a", 0.2892, 0.1985, 0.4297], ["N", "4a", 0.3156, 0.3099, 0.1131], ["N", "4a", 0.3533, 0.2966, 0.2813], ["N", "4a", 0.388, 0.4522, 0.0589], ["H", "4a", -0.0037, 0.2753, 0.4395], ["H", "4a", 0.0641, 0.3508, 0.3596], ["H", "4a", 0.0322, 0.4162, 0.9587], ["H", "4a", 0.1335, 0.4588, 0.6631], ["H", "4a", 0.2063, 0.3835, 0.7978], ["H", "4a", 0.2142, 0.1956, 0.752], ["H", "4a", 0.2785, 0.1224, 0.6636], ["H", "4a", 0.2497, 0.1462, 0.4113], ["H", "4a", 0.3706, 0.3982, 0.0701], ["H", "4a", 0.4423, 0.138, 0.9783], ["H", "4a", 0.4151, 0.094, 0.236], ["H", "4a", 0.4618, 0.0082, 0.3244]], "relaxed_in": "r²SCAN+rVV10", "starting_structure": "a measured one from the Crystallography Open Database"}, "values": {"r²SCAN_gap_without_the_coupling_eV": 4.7, "r²SCAN_gap_with_the_coupling_eV": 4.7, "valence_top_at": "near k = (0.19, 0.03, −0.35)", "conduction_bottom_at": "zone-boundary point k = (0.5, 0.5, 0)", "valence_spin_splitting_meV": 0, "conduction_spin_splitting_meV": 0, "conduction_spin_splitting_coefficient_α_eV_Å": "under 0.05"}, "ground_state": {"method": "r²SCAN+rVV10", "program": "dft", "energy_above_hull_meV_per_atom": 193, "magnetic_order": "none"}, "notes_on_the_results": {"notes": ["Without the coupling, neither edge is a threefold level that lies clear of the other bands, so no split-off energy is given.", "Spins at the valence edge: the band's two branches lie within 1 meV of each other. The edge is a valley away from the k-points at which time reversal makes them meet, so it has no linear coefficient.", "Spins at the conduction edge: the band's two branches lie within 1 meV of each other. Near the zone-boundary point k = (0.5, 0.5, 0) they have no splitting that is linear in k, or one with a coefficient under 0.05 eV Å.", "The remaining notes are on the crystal's structure and ground state.", "Its volume ends 6% smaller than in the measured structure from which it began."]}, "run_times": {"this_property": ["r²SCAN single point, 2 runs (66 atoms): 14 s (20 k-points) and 32 s (60 k-points) on 16 vCPUs (AMD EPYC).", "r²SCAN single point with band energies, 2 runs (66 atoms, 20 k-points): 51 s (bands at 44 k-points) and 56 s (bands at 65 k-points) on 16 vCPUs (AMD EPYC).", "r²SCAN+SOC single point with band energies (66 atoms, 20 k-points, with a search for the band edges over many further k-points): 3.0 min on 16 vCPUs (AMD EPYC).", "Together these used 88 vCPU-minutes."]}}